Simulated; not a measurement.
{"formula": "AuAl5S8", "space_group": "F-43m", "property": "piezoelectric response", "method": {"name": "r²SCAN, from the Berry phases and stresses of strained cells, the Born charges and the vibrations at Γ, at 0 K", "program": "dft", "known_error": "In our tests of r²SCAN on three crystals like wurtzite, d₃₃ was 2 to 20% from the measured one, and a soft crystal's coefficients, or those whose electrons' and atoms' parts largely cancel, can be much further off."}, "notes": ["The coefficients are the independent ones of one domain, in Voigt's notation, with x along a and y in the plane of a and b. e is for a held strain, and d for a free crystal. Both change sign in the inverted crystal.", "The values leave out spin–orbit coupling.", "The remaining notes are on the crystal's structure and ground state.", "The gap in r²SCAN is typically 20 to 30% too narrow, by our tests."], "structure": {"cell": {"a": 10.101}, "sites": [["Au", "4a", 0, 0, 0], ["Al", "4c", 0.25, 0.25, 0.25], ["Al", "16e", 0.6311, 0.6311, 0.6311], ["S", "16e", 0.3832, 0.3832, 0.3832], ["S", "16e", 0.8633, 0.8633, 0.8633]], "relaxed_in": "r²SCAN", "starting_structure": "a guess, made by putting other elements into another crystal's structure, and relaxing or resizing it with learned potentials"}, "values": {"largest_longitudinal_e_C_per_m2": 0.15, "largest_longitudinal_d_pC_per_N": 1.4, "largest_shear_d_pC_per_N": 2.4, "size_of_hydrostatic_d_pC_per_N": 0.0, "largest_longitudinal_g_mV_m_per_N": 13.9, "largest_thickness_coupling_k2_percent": 0.1, "largest_shear_thickness_coupling_k2_percent": 0.3, "largest_clamped_film_e31f_C_per_m2": 0.13, "largest_harvesting_figure_GPa": 0.17, "e_C_per_m2": {"e14": -0.13}, "d_pC_per_N": {"d14": -2.4}, "elastic_constants_GPa": {"C11": 126, "C12": 82.2, "C44": 54.4}}, "ground_state": {"method": "r²SCAN", "program": "dft", "energy_above_hull_meV_per_atom": 51, "magnetic_order": "none"}, "notes_on_the_results": {"notes": ["The longitudinal e is largest in size along [111], at −0.15 C/m². Of that, −0.03 comes from the electrons with the atoms held, and −0.12 from the atoms' shifts, to which the vibration at 66 cm⁻¹ (62% Au, 26% S and 12% Al, by kinetic energy) gives −0.12.", "A plate's most nearly longitudinal thickness vibration has a coupling k² of up to 0.1%, with the plate's normal along [111]. Along it, the static permittivity with the cell held is 11.3, and the stiffness against stretching is 169 GPa. A shear thickness vibration's k² is up to 0.3%, with the normal along [110]. Its motion is along (x, y, z) = (0.00, 0.00, 1.00), with an e of 0.13 C/m² in size and a stiffness at zero field of 54.4 GPa. The static permittivity along that normal is 11.3.", "In a film that its substrate holds in the plane, the transverse coefficient e₃₁,f, which is the charge on its faces for a stretch in the plane, is up to 0.13 C/m² in size, with the film's normal along [001]. With that normal, e₃₁,f is −0.13 C/m² for a stretch along (x, y, z) = (0.71, 0.71, 0.00), against +0.13 for one across that. Of the −0.13, −0.03 comes from the electrons with the atoms held, and −0.10 from the atoms' shifts, to which the vibration at 66 cm⁻¹ (62% Au, 26% S and 12% Al, by kinetic energy) gives −0.11. The harvesting figure e₃₁,f²/ε is up to 0.17 GPa, with the normal along [001], where the film's relative permittivity is 11.3.", "In size, the largest longitudinal d is 1.4 pC/N, along [111]. The largest voltage coefficient g of a plate with electrodes on its faces, which is d over the free crystal's permittivity, both along its normal, is 13.9 mV m/N, along [111]. The largest shear coefficient of any cut is 2.4 pC/N in size, with the field along [001], and the shear in the plane normal to the field. The crystal isn't polar, so an equal pressure on all sides gives no polarisation."]}, "run_times": {"this_property": ["r²SCAN DFPT Γ-point phonons, permittivity and Born charges with their ground state (14 atoms, 4×4×4 k-mesh, further k-points of its own for the field's response): 44 s on 16 vCPUs (Intel Xeon).", "r²SCAN single point with Berry-phase polarisation, 3 runs (14 atoms, 5×5×5 k-mesh): 12 to 21 s each on 4 vCPUs (Intel Xeon), summing to 45 s.", "Together these used 15 vCPU-minutes."]}}